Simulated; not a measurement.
{"formula": "Ca2AlF8", "space_group": "C2/m", "property": "magnetic ordering temperature, exchange couplings and magnons", "method": {"name": "r²SCAN linear response, with a classical Monte Carlo", "program": "The DFT code and UppASD 6.0.2", "known_error": "Our tests had too few crystals with such spins to give its error."}, "notes": ["These values belong to the calculated collinear order, which may well not be the real one, and another order would have others.", "The spins are turned slightly, with all the electrons free to relax, and the energy is mapped on E = −Σ J e·e over pairs of unit vectors, so a positive J favours parallel spins.", "The response is on a k-mesh of 245 points, with 122 empty bands and a smearing of 0.05 eV.", "The Curie–Weiss temperature is much rougher than an ordering temperature, and can have the wrong sign where couplings compete.", "With the same couplings, quantum spins S would have mean-field and Curie–Weiss temperatures (S + 1)/S times as large as these classical ones.", "An element's sites are numbered as they come in the structure.", "The remaining notes are on the crystal's structure and ground state.", "Where the moments lie on non-metals, the gap in r²SCAN can be far narrower than a hybrid functional's.", "r²SCAN can choose the wrong magnetic order, or give one to a crystal that really has none."], "caution": "Some of these results are doubtful; see the notes after them.", "structure": {"cell": {"a": 9.584, "b": 7.031, "c": 4.5, "beta": 114.14}, "sites": [["Ca", "4i", 0.3396, 0, 0.6265], ["Al", "2a", 0, 0, 0], ["F", "4i", 0.0946, 0, 0.7158], ["F", "4i", 0.4028, 0, 0.1799], ["F", "8j", 0.133, 0.1766, 0.2366]], "relaxed_in": "r²SCAN", "starting_structure": "a calculated one from the Alexandria database"}, "values": {"curie_temperature_K": null}, "ground_state": {"method": "r²SCAN", "program": "dft", "energy_above_hull_meV_per_atom": 61, "magnetic_order": "ferromagnetic", "kind_of_order_is_decided_in_this_method": false}, "notes_on_the_results": {"notes": ["None of the figures below is given as a value, since its spins lie on molecules or small clusters, whose atoms turn together, and the model takes each atom for a spin of its own.", "In this calculation it is an insulator. Its spins are F1 0.50 μB, with what they induce around them.", "The chief couplings in meV, each with the first atom's number of such neighbours: F1–F1 +256.9 (1 at 2.04 Å), +0.20 (1 at 3.69 Å), +0.04 (2 at 4.50 Å), +0.10 (1 at 5.94 Å), +0.01 (4 at 5.94 Å), +0.28 (1 at 8.08 Å).", "All of one atom's couplings add up to: F1 +258 meV. The model fades them out between 7 and 14 Å, and each sum is of the faded ones, though the chief couplings are given whole.", "In the model this order is stable against every small turn, so no spiral, canting or other order lies lower.", "In a classical Monte Carlo (UppASD) it is disordered even at a twenty-fifth of the 997 K of mean field, so no ordering temperature or magnons are given. Its couplings of over a twentieth of the strongest join the spins only into small groups. The Curie–Weiss temperature is +997 K for these classical spins.", "The remaining notes are on the crystal's structure and ground state.", "The magnetic order is undecided, since the lowest states are too close to rank with confidence."]}, "run_times": {"this_property": ["r²SCAN single point (11 atoms, 120 k-points, spin-polarised, light settings): 13 s on 4 vCPUs (AMD EPYC).", "r²SCAN single point with exchange couplings (11 atoms, 245 k-points, spin-polarised): 2.6 min on 16 vCPUs (AMD EPYC).", "UppASD, classical Heisenberg Monte Carlo temperature scan with the model's ground state and spin waves (2 spins and 169 couplings per cell, supercells of some thousands of spins): 7 s on 16 vCPUs (AMD EPYC).", "Together these used 44 vCPU-minutes."]}}